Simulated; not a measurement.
{"formula": "Na2Mn(SO4)2", "space_group": "C2/c", "property": "band gap", "method": {"name": "HSE06, without phonons or spin–orbit coupling", "program": "dft", "known_error": "We have no test on such salts of divalent manganese, and in our tests on ten ionic halides without moments, to which it gave 4 to 6 eV, HSE06 was 1.1 to 2.6 eV narrower than the measured band gap."}, "notes": ["Whether the gap is direct is judged in the zone of the magnetic cell, which is twice as large as the crystal's primitive cell and folds its bands.", "Excitations within a partly filled d shell can absorb light far below this gap.", "The remaining notes are on the crystal's structure and ground state.", "r²SCAN+U can choose the wrong magnetic order, or give one to a crystal that really has none."], "values": {"band_gap_eV": 6.08, "gap_type": "indirect", "least_direct_gap_eV": 6.12, "sizes_of_the_largest_moments_within_atomic_spheres_μB": {"Mn": 4.29}}, "structure": {"cell": {"a": 10.067, "b": 8.132, "c": 8.676, "beta": 116.68}, "sites": [["Na", "8f", 0.137, 0.0532, 0.4404], ["Mn", "4e", 0, 0.5789, 0.25], ["S", "8f", 0.1901, 0.2865, 0.1872], ["O", "8f", 0.1111, 0.1277, 0.141], ["O", "8f", 0.1464, 0.3949, 0.0357], ["O", "8f", 0.1464, 0.2389, 0.7308], ["O", "8f", 0.1543, 0.369, 0.3173]], "relaxed_in": "r²SCAN+U (U = 1.7 eV on Mn)", "starting_structure": "a measured one from the Crystallography Open Database"}, "ground_state": {"method": "r²SCAN+U", "program": "dft", "energy_above_hull_meV_per_atom": 1, "band_gap_eV": 5.0, "magnetic_order": "antiferromagnetic"}, "run_times": {"this_property": ["HSE06 single point with band energies (52 atoms, 12 k-points, bands at 6 k-points, spin-polarised): 73 s on 32 vCPUs (AMD EPYC)."]}}